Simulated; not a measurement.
{"series": "Capture at the levels of Ga_Si–Pt_Si in silicon", "what_changes": "the charge", "about": "These values are gathered from the members' own records, and the series may have further members that aren't given here. A pair of members is compared in the methods that have both. The methods disagree on it if two put it in opposite orders, each by more than any stated margin, and it's otherwise too close to tell if one is within that margin. Signs are counted likewise. A percentage is null where the mean size is within the margin. Agreement between methods doesn't show that they're right.", "quantities": [{"quantity": "the level above the valence band, in eV", "methods_and_checks": ["DFT, in supercells of 120 to 224 sites, with the screened hybrid HSE06, r²SCAN with 1/ε∞ of exact exchange (DD-r²SCAN), the middle-range hybrid HISS and plain r²SCAN. Each has its own band edges and its own curves, along the line between the two charges' minima. A small v is a vacancy. HSE06's levels passed their lab check, missing 55 measured ones, mostly in Si, Ge and GaN, by 0.13 eV on average (10% of the gap), while HISS's and r²SCAN's failed it. HSE06's differences within a host missed by 0.14 eV, nearly their own mean size, its only three in oxides were about 0.4 eV too shallow, and no gate oxide or silicon nitride was checked."], "members": [{"member": "(+1/0)", "HSE06": 0.43, "DD-r²SCAN": 0.42, "HISS": 0.53, "r²SCAN": 0.29}, {"member": "(0/-1)", "note": "Its own record has further notes.", "HSE06": 0.74, "HISS": 0.91, "r²SCAN": 0.61}]}, {"quantity": "the mean of the two charges' relaxation energies, in eV", "methods_and_checks": ["DFT, in supercells of 120 to 224 sites, with the screened hybrid HSE06, r²SCAN with 1/ε∞ of exact exchange (DD-r²SCAN), the middle-range hybrid HISS and plain r²SCAN. Each has its own band edges and its own curves, along the line between the two charges' minima. A small v is a vacancy. These missed their lab check: 20 in HSE06, mostly in GaN, were too large by 0.17 eV on average (53% of their mean), as an offset and not a factor, though changes within a host were good to 28%."], "members": [{"member": "(+1/0)", "HSE06": 0.14, "DD-r²SCAN": 0.13, "HISS": 0.17, "r²SCAN": 0.1}, {"member": "(0/-1)", "note": "Its own record has further notes.", "HSE06": 0.18, "DD-r²SCAN": 0.17, "HISS": 0.2, "r²SCAN": 0.14}], "agreement": {"margin": 0.03, "all methods": {"on_each_member's_sign": {"agree": 2, "disagree": 0}, "on_each_pair's_order": {"agree": 0, "disagree": 0}}, "DD-r²SCAN against HSE06": {"on_each_member's_sign": {"agree": 2, "disagree": 0}, "on_each_pair's_order": {"disagree": 0}, "mean_difference": -0.01, "mean_absolute_difference_as_percent_of_the_mean_size": 6.2, "mean_absolute_difference_in_changes_between_members_as_percent_of_their_mean_size": 0.0}, "HISS against HSE06": {"on_each_member's_sign": {"agree": 2, "disagree": 0}, "on_each_pair's_order": {"agree": 0, "disagree": 0}, "mean_difference": 0.025, "mean_absolute_difference_as_percent_of_the_mean_size": 15.6, "mean_absolute_difference_in_changes_between_members_as_percent_of_their_mean_size": 25.0}, "r²SCAN against HSE06": {"on_each_member's_sign": {"agree": 2, "disagree": 0}, "on_each_pair's_order": {"disagree": 0}, "mean_difference": -0.04, "mean_absolute_difference_as_percent_of_the_mean_size": 25.0, "mean_absolute_difference_in_changes_between_members_as_percent_of_their_mean_size": 0.0}}}, {"quantity": "the classical barrier to capturing an electron, in eV, where the level is in the gap and the curves give one under 2.5"}, {"quantity": "the classical barrier to capturing a hole, in eV, where the level is in the gap and the curves give one under 2.5", "methods_and_checks": ["DFT, in supercells of 120 to 224 sites, with the screened hybrid HSE06, r²SCAN with 1/ε∞ of exact exchange (DD-r²SCAN), the middle-range hybrid HISS and plain r²SCAN. Each has its own band edges and its own curves, along the line between the two charges' minima. A small v is a vacancy. These missed their lab check: half of 16 in HSE06 were 0.12 to 2.3 eV where the measured activation energy is under 0.09, so a high one doesn't show that the real capture is slow."], "members": [{"member": "(+1/0)", "note": "HSE06's, DD-r²SCAN's and HISS's rest on an extended curve."}, {"member": "(0/-1)", "note": "Its own record has further notes. HSE06's is 0.6 to 1.1, by where the extension begins. r²SCAN's rests on an extended curve."}]}]}